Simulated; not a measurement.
{"series": "A molecule breaks one of a surface atom's bonds (the etchant: X₂; the proton's relay: none; the surface: Si₀.₅Ge₀.₅(100)-(2×1), with one X on each dimer atom; the site: atom 49, (*Ge)(*Si)SiX₂; the bond: to *Ge (a back bond); the atom's end groups: X₂; the atom's bonds to the solid: 2; the earlier steps: 1 × X₂)", "what_changes": "the halogen X", "about": "These values are gathered from the members' own records, and the series may have further members that aren't given here. A pair of members is compared in the methods that have both. The methods disagree on it if two put it in opposite orders, each by more than any stated margin, and it's otherwise too close to tell if one is within that margin. Signs are counted likewise. A percentage is null where the mean size is within the margin. Agreement between methods doesn't show that they're right.", "quantities": [{"quantity": "the adsorption energy, in eV", "methods_and_checks": ["Plane-wave PAW DFT on slabs in the DFT code, with no zero-point terms. A learned potential proposed the structures, r²SCAN+rVV10 converged them, and any other method is a single point on those. Where 17 saddles from the same search were set against experiments, mostly for small molecules on silicon and metals, r²SCAN+rVV10's energy from the gas was off by 0.38 eV on average (70% of their mean size), and too low in 16. Against seven measured activation energies of eliminations from silanes, halodisilanes and germanes in the gas, r²SCAN+rVV10 with zero-point terms was off by 0.18 eV on average (8%), and missed our mark on the changes between like reactions (0.28 eV off, or about 100% of their mean size). On those molecules ωB97M-V (7%) and CCSD(T) (5%) met our marks. The highest step of one atom's removal didn't predict the measured activation energies of eight whole etches of Si and SiO₂, and missed our mark. Three of those, all by halogens or their atoms, had a stage for which no path to a stable product was found, and the other five were off by 0.8 eV on average (about 80%). RPBE has no dispersion term, so can put a state that dispersion binds, as it does a large adsorbed molecule, far too high. The methods' agreement is therefore also counted without it."], "members": [{"member": "F", "note": "Its own record lists a doubt. A search for the etchant's first reaction there has a record of its own.", "r²SCAN+rVV10": -0.23, "HSE06-D3(BJ)": -0.03, "rev-vdW-DF2": -0.14, "RPBE": 0.2}, {"member": "Cl", "note": "Its own record lists a doubt. A search for the etchant's first reaction there has a record of its own. Its layer is crowded, and the value includes that strain or its relief.", "r²SCAN+rVV10": -0.2, "HSE06-D3(BJ)": -0.21, "rev-vdW-DF2": -0.18, "RPBE": 0.13, "ωB97M-V": -0.2}], "agreement": {"margin": 0.03, "all methods but RPBE": {"on_each_member's_sign": {"agree": 1, "disagree": 0, "too_close_to_tell": 1}, "on_each_pair's_order": {"agree": 0, "disagree": 0, "too_close_to_tell": 1}}, "all methods": {"on_each_member's_sign": {"agree": 0, "disagree": 2}, "on_each_pair's_order": {"agree": 0, "disagree": 0, "too_close_to_tell": 1}}, "HSE06-D3(BJ) against r²SCAN+rVV10": {"on_each_member's_sign": {"agree": 1, "disagree": 0, "too_close_to_tell": 1}, "on_each_pair's_order": {"agree": 0, "disagree": 0, "too_close_to_tell": 1}, "mean_difference": 0.095, "mean_absolute_difference_as_percent_of_the_mean_size": 48.8, "mean_absolute_difference_in_changes_between_members_as_percent_of_their_mean_size": null}, "rev-vdW-DF2 against r²SCAN+rVV10": {"on_each_member's_sign": {"agree": 2, "disagree": 0}, "on_each_pair's_order": {"agree": 0, "disagree": 0, "too_close_to_tell": 1}, "mean_difference": 0.055, "mean_absolute_difference_as_percent_of_the_mean_size": 25.6, "mean_absolute_difference_in_changes_between_members_as_percent_of_their_mean_size": null}, "RPBE against r²SCAN+rVV10": {"on_each_member's_sign": {"agree": 0, "disagree": 2}, "on_each_pair's_order": {"agree": 0, "disagree": 0, "too_close_to_tell": 1}, "mean_difference": 0.38, "mean_absolute_difference_as_percent_of_the_mean_size": 176.7, "mean_absolute_difference_in_changes_between_members_as_percent_of_their_mean_size": null}}}, {"quantity": "the reaction energy, in eV", "methods_and_checks": ["Plane-wave PAW DFT on slabs in the DFT code, with no zero-point terms. A learned potential proposed the structures, r²SCAN+rVV10 converged them, and any other method is a single point on those. Where 17 saddles from the same search were set against experiments, mostly for small molecules on silicon and metals, r²SCAN+rVV10's energy from the gas was off by 0.38 eV on average (70% of their mean size), and too low in 16. Against seven measured activation energies of eliminations from silanes, halodisilanes and germanes in the gas, r²SCAN+rVV10 with zero-point terms was off by 0.18 eV on average (8%), and missed our mark on the changes between like reactions (0.28 eV off, or about 100% of their mean size). On those molecules ωB97M-V (7%) and CCSD(T) (5%) met our marks. The highest step of one atom's removal didn't predict the measured activation energies of eight whole etches of Si and SiO₂, and missed our mark. Three of those, all by halogens or their atoms, had a stage for which no path to a stable product was found, and the other five were off by 0.8 eV on average (about 80%). RPBE has no dispersion term, so can put a state that dispersion binds, as it does a large adsorbed molecule, far too high. The methods' agreement is therefore also counted without it."], "members": [{"member": "F", "note": "Its own record lists a doubt. A search for the etchant's first reaction there has a record of its own. It's to the lowest product found. The first search's product gives -7.09 eV in r²SCAN+rVV10.", "r²SCAN+rVV10": -7.22, "HSE06-D3(BJ)": -6.87, "rev-vdW-DF2": -6.75, "RPBE": -6.08, "ωB97M-V": -7.27}, {"member": "Cl", "note": "Its own record lists a doubt. A search for the etchant's first reaction there has a record of its own. Its layer is crowded, and the value includes that strain or its relief. It's to the lowest product found. The first search's product gives -1.85 eV in r²SCAN+rVV10. The lowest product also has Si49–Cl82 formed, which its energy includes.", "r²SCAN+rVV10": -2.27, "HSE06-D3(BJ)": -2.15, "rev-vdW-DF2": -1.96, "RPBE": -0.89, "ωB97M-V": -2.47}], "agreement": {"margin": 0.03, "all methods but RPBE": {"on_each_member's_sign": {"agree": 2, "disagree": 0}, "on_each_pair's_order": {"agree": 1, "disagree": 0}}, "all methods": {"on_each_member's_sign": {"agree": 2, "disagree": 0}, "on_each_pair's_order": {"agree": 1, "disagree": 0}}, "HSE06-D3(BJ) against r²SCAN+rVV10": {"on_each_member's_sign": {"agree": 2, "disagree": 0}, "on_each_pair's_order": {"agree": 1, "disagree": 0}, "mean_difference": 0.235, "mean_absolute_difference_as_percent_of_the_mean_size": 5.0, "mean_absolute_difference_in_changes_between_members_as_percent_of_their_mean_size": 4.6}, "rev-vdW-DF2 against r²SCAN+rVV10": {"on_each_member's_sign": {"agree": 2, "disagree": 0}, "on_each_pair's_order": {"agree": 1, "disagree": 0}, "mean_difference": 0.39, "mean_absolute_difference_as_percent_of_the_mean_size": 8.2, "mean_absolute_difference_in_changes_between_members_as_percent_of_their_mean_size": 3.2}, "ωB97M-V against r²SCAN+rVV10": {"on_each_member's_sign": {"agree": 2, "disagree": 0}, "on_each_pair's_order": {"agree": 1, "disagree": 0}, "mean_difference": -0.125, "mean_absolute_difference_as_percent_of_the_mean_size": 2.6, "mean_absolute_difference_in_changes_between_members_as_percent_of_their_mean_size": 3.0}, "RPBE against r²SCAN+rVV10": {"on_each_member's_sign": {"agree": 2, "disagree": 0}, "on_each_pair's_order": {"agree": 1, "disagree": 0}, "mean_difference": 1.26, "mean_absolute_difference_as_percent_of_the_mean_size": 26.6, "mean_absolute_difference_in_changes_between_members_as_percent_of_their_mean_size": 4.8}}}]}